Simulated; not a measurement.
{"series": "A radical breaks one of a surface atom's bonds (the etchant: F; the surface: Si(100)-(2×1), with one Br on each dimer atom; the site: 1; the atom's end groups at first: Br; the atom that the radical attacks: the reacting one; the kind of bond: one to the solid; the earlier steps' gas: Br₂)", "what_changes": "the number of earlier steps on that atom", "about": "These values are gathered from the members' own records, and the series may have further members that aren't given here. A pair of members is compared in the methods that have both. The methods disagree on it if two put it in opposite orders, each by more than any stated margin, and it's otherwise too close to tell if one is within that margin. Signs are counted likewise. A percentage is null where the mean size is within the margin. Agreement between methods doesn't show that they're right.", "quantities": [{"quantity": "the reaction energy, in eV", "methods_and_checks": ["Plane-wave PAW DFT on slabs in the DFT code, with no zero-point terms. A learned potential proposed the structures, r²SCAN+rVV10 converged them, and any other method is a single point on those. For five abstractions of H from silanes and germane by H or Br atoms in the gas, whose measured activation energies are 0.03 to 0.22 eV, r²SCAN+rVV10 and HSE06-D3(BJ) gave no barrier, and CCSD(T) on r²SCAN+rVV10's paths was 67% too low, so all missed our mark. The highest step of one atom's removal didn't predict the measured activation energies of eight whole etches of Si and SiO₂, and missed our mark. Three of those, all by halogens or their atoms, had a stage for which no path to a stable product was found, and the other five were off by 0.8 eV on average (about 80%). RPBE has no dispersion term, so can put a state that dispersion binds, as it does a large adsorbed molecule, far too high. The methods' agreement is therefore also counted without it."], "members": [{"member": "0, (*Si)₂(*SiBr)SiBr, bond to *SiBr (a dimer bond)", "note": "Its own record lists a doubt. One of its states has partly filled levels, and so no true spin state. It's to the lowest product found. The path's own is -3.22 eV in r²SCAN+rVV10.", "r²SCAN+rVV10": -3.66, "HSE06-D3(BJ)": -3.44, "rev-vdW-DF2": -3.75, "RPBE": -3.08}, {"member": "1, (*Si)₂SiBr₂, bond to *Si (a back bond)", "note": "Its own record lists a doubt. One of its site's halogens bridges two atoms. Its layer is crowded, and the value includes that strain or its relief. It's to the lowest product found. The first search's product gives -3.90 eV in r²SCAN+rVV10. The lowest product also has Si41–Br73 formed, and Si52–Br81 parted, which its energy includes.", "r²SCAN+rVV10": -4.76, "HSE06-D3(BJ)": -4.4, "rev-vdW-DF2": -4.73, "RPBE": -4.25}], "agreement": {"margin": 0.03, "all methods but RPBE": {"on_each_member's_sign": {"agree": 2, "disagree": 0}, "on_each_pair's_order": {"agree": 1, "disagree": 0}}, "all methods": {"on_each_member's_sign": {"agree": 2, "disagree": 0}, "on_each_pair's_order": {"agree": 1, "disagree": 0}}, "HSE06-D3(BJ) against r²SCAN+rVV10": {"on_each_member's_sign": {"agree": 2, "disagree": 0}, "on_each_pair's_order": {"agree": 1, "disagree": 0}, "mean_difference": 0.29, "mean_absolute_difference_as_percent_of_the_mean_size": 6.9, "mean_absolute_difference_in_changes_between_members_as_percent_of_their_mean_size": 12.7}, "rev-vdW-DF2 against r²SCAN+rVV10": {"on_each_member's_sign": {"agree": 2, "disagree": 0}, "on_each_pair's_order": {"agree": 1, "disagree": 0}, "mean_difference": -0.03, "mean_absolute_difference_as_percent_of_the_mean_size": 1.4, "mean_absolute_difference_in_changes_between_members_as_percent_of_their_mean_size": 10.9}, "RPBE against r²SCAN+rVV10": {"on_each_member's_sign": {"agree": 2, "disagree": 0}, "on_each_pair's_order": {"agree": 1, "disagree": 0}, "mean_difference": 0.545, "mean_absolute_difference_as_percent_of_the_mean_size": 12.9, "mean_absolute_difference_in_changes_between_members_as_percent_of_their_mean_size": 6.4}}}]}